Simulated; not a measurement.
{"formula": "La5CuZn4", "space_group": "P4/mmm", "property": "Bader charges", "method": {"name": "r²SCAN, with Bader's analysis of the density", "program": "our DFT code", "known_error": "In our tests on over 100 crystals, our DFT code's and VASP's mean charges of an element differed by 0.01 e in the median, and by about 0.3 e at most, in perchlorates, where our DFT code's match a calculation with all the electrons."}, "notes": ["Sites are numbered by element in the order of the structure's list, and are given only where an element's atoms differ by 0.05 e or more.", "A Bader charge is not an oxidation state: in a salt it's usually smaller, and in an alloy it also counts how the atoms share the space.", "Our own script averages the atoms' charges, and gives any maximum of the density on a bond between two like atoms of a non-metal or metalloid to those atoms.", "Electrons between the atoms, as in an electride, count as an atom's unless the density has a maximum there."], "values": {"mean_charges_e": {"La": 1.13, "Cu": -1.24, "Zn": -1.11}, "charges_of_unlike_sites_e": {"La1": 1.11, "La2": 1.11, "La3": 1.17}, "mean_basin_volumes_Å3": {"La": 25.4, "Cu": 25.5, "Zn": 26.8}}, "structure": {"cell": {"a": 3.74, "c": 18.585}, "sites": [["La", "1a", 0, 0, 0], ["La", "2g", 0, 0, 0.202], ["La", "2g", 0, 0, 0.4042], ["Cu", "1d", 0.5, 0.5, 0.5], ["Zn", "2h", 0.5, 0.5, 0.1009], ["Zn", "2h", 0.5, 0.5, 0.3022]], "relaxed_in": "r²SCAN", "starting_structure": "a calculated one from the Alexandria database"}, "ground_state": {"method": "r²SCAN", "program": "our DFT code", "energy_above_hull_meV_per_atom": 11, "magnetic_order": "none"}, "run_times": {"this_property": ["Our DFT code, r²SCAN single point with Bader charges (10 atoms, 507 k-points): 39 s on 4 vCPUs (AMD EPYC)."]}}